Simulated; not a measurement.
{"fragment": "OH", "formula": "HO", "covered_by": "I*, 7 in the cell, or 6.3 a nm²", "face": "Mo(321)", "about": "Part of a network of reactions for the thermal atomic layer deposition of Mo on itself. The slab was cut from the crystal at rev-vdW-DF2's lattice (a = 3.149 Å), and is 8.2 Å thick, with its lowest 45% of atoms held. It has narrow (110) terraces, between close-packed steps. In rev-vdW-DF2's tests of this slab with Cl, CO and an adatom, a finer k-mesh than the energies' moved an energy of adsorption by up to 0.02 eV (0.9%), a wider cell (where the site was the same) by 0.010 eV (0.5%), and more held layers by 0.007 eV (0.4%), where the percentages are of those energies' mean size.", "method": "Plane-wave PAW DFT in our DFT code. rev-vdW-DF2 made the structures and vibrations, from starts that learned potentials proposed, and r²SCAN+rVV10, optB88-vdW and RPBE are single points on those structures. optB88-vdW is close kin to rev-vdW-DF2, so their agreement shows little. RPBE has no dispersion, so it binds large fragments too weakly, to the slab and to each other. A star marks what is adsorbed. Energies are electronic, with no zero-point energy unless they say so. PET-MAD ran with D3 dispersion. The slab is Mo66, with its lowest 30 atoms held, in a cell of 1.11 nm² by 25 Å, with a dipole correction. Its k-mesh is 2×2 shifted for structures and 3×3 for energies, which are extrapolated from a Gaussian smearing of 0.2 eV. Each energy had a search for lower electronic states. rev-vdW-DF2's also tested for a magnet, and the other methods have spin only where it found one. In a bond or a structure the slab's atoms are marked (s) and the layer's (l), and z is from the slab's highest atom under the layer alone. Atoms count as bonded within 1.22 times the sum of their covalent radii plus 0.1 Å, and hollows of different stacking aren't told apart. Wavenumbers are with the slab held still, so by the reduced mass the stretch of a bond to one of its atoms is too low, by up to about half where that atom is much the lighter. The layer is held still too, so the stretch of a heavy atom's bond to one of its light atoms can be several times too low. The layer's copies are spectators, and whatever the equation names is added to them. Every structure has that same count, which stay whole on the slab but are arranged anew, and its energy is taken against the layer alone, as its own search arranged it, which needn't be the lowest way. What is added can squeeze the spectators into the rest of a small cell, which can cost more than on a wide face at this coverage. Only a metal atom that is added, bare or in a complex, may bond to spectators, and not if one of its ligands is their like. Any other bond to one counts as another species, and so as another step. Whether such a layer would form, or last at a process's temperature, isn't tested here.", "the_layer_alone_in_rev-vdW-DF2": {"copies_by_their_bonds": {"I to 3 Mo": 3, "I to 2 Mo": 3, "I to 5 Mo": 1}}, "known_errors": ["Against 9 binding energies of H, O and small molecules on Ru, Rh and Ir, derived from measurements, the mean absolute error was 0.33 eV (29% of the mean size) in rev-vdW-DF2, 0.49 (43%) in r²SCAN+rVV10, 0.33 (29%) in optB88-vdW and 0.29 (25%) in RPBE. In rev-vdW-DF2, all of them were too strong. RPBE's error is mostly that of NH₃ and two alkanes, which it binds too weakly or not at all. In rev-vdW-DF2, 7 differences between them of over 0.2 eV (0.61 on average) were 25% off, and 100% had the right sign. So rev-vdW-DF2 missed our pass mark (0.2 eV and 25%, with differences under 50% off and 85% right in sign). Trends between faces are barely tested. No measured case had a halogen, a precursor or a large ligand, or was on Mo or a compound.", "That check is of clean faces. Among spectators only two values were checked, water's binding among O on Ru and CO's barrier to burning among O on Rh (with 0.44 of a layer, against the measured 0.5), and the mean absolute error was 0.18 eV (20% of the mean size) in rev-vdW-DF2, 0.33 (37%) in r²SCAN+rVV10, 0.18 (21%) in optB88-vdW and 0.27 (30%) in RPBE. These are too few for a pass.", "A lower arrangement may exist. A fragment that is no step's reactant has seldom had such a start.", "Of 161 random states and tops on covered faces, a search twice as long from another seed found one lower by over 0.1 eV for 29 (18%), by 1.12 eV at most, and only a higher one for 25. It found one for 1 of the 2 that had none.", "In 14 random cases with no spin in the narrower cells, VASP's r²SCAN+rVV10 gave the saddles' heights over their two ends within 0.008 eV of this program's on average (1.0% of their mean size), and 0.04 eV at worst."], "search": "The learned potential PET-MAD relaxed 68 starts, and then 32 changes to the lowest. Some were set aside, as it bonded to a spectator (12 starts). Another learned potential relaxed the lowest again. DFT relaxed 5 of the proposed structures.", "reaction": "H2O(g) → OH* + 0.5 H2(g)", "its_energy_eV": {"covered": {"rev-vdW-DF2": -1.18, "r²SCAN+rVV10": -1.36, "optB88-vdW": -1.24, "RPBE": -0.68, "range": "0.68 eV, 61% of their mean size (0.18 eV without RPBE)", "signs": "agree"}, "clean": {"rev-vdW-DF2": -1.81, "r²SCAN+rVV10": -1.99, "optB88-vdW": -1.86, "RPBE": -1.45}}, "rise_from_the_clean_face_eV": {"rev-vdW-DF2": 0.63, "r²SCAN+rVV10": 0.62, "optB88-vdW": 0.62, "RPBE": 0.77, "range": "0.15 eV, 23% of their mean size (0.01 eV without RPBE)", "signs": "agree"}, "in_rev-vdW-DF2": {"bonded": "O to 2 Mo", "bonded_on_the_clean_face": "O to 2 Mo", "bonds_to_the_slab_Å": {"O1–Mo(s)": [2.06, 2.07]}, "own_bonds_Å": {"O1–H2": 0.97}, "bader_charge_e": -0.59, "bader_charges_e": {"O1": -1.15, "H2": 0.56}, "work_function_eV": {"the_layer_alone": 4.52, "with_it": 4.5}, "wavenumbers_cm-1": "146 351 398 499 704 3611", "to_the_nearest_spectators_Å": ["O1–I(l) 3.29", "O1–I(l) 3.36", "O1–I(l) 3.41"], "structure_Å": "O1 0.00 0.00 1.61; H2 0.45 0.51 2.31; Mo(s) -1.04 0.90 0.07; Mo(s) 0.99 -0.96 0.07; I(l) -2.70 1.70 2.44; I(l) 1.96 -2.60 2.45; I(l) 3.31 0.74 1.26"}, "run_times": ["a search for a fragment's layers with the learned potential PET-MAD (78 atoms): 1,413 s on 16 vCPUs (AMD EPYC).", "anneals by molecular dynamics, and relaxations with a learned potential, and not DFT (73 atoms): 92 s on one shared H100.", "relaxations with a learned potential, and not DFT, 2 runs (73 to 75 atoms): 1 s each on one shared H100.", "rev-vdW-DF2 relaxation of a slab in our DFT code, 9 runs (73 to 75 atoms): 122 to 233 s each on 16 vCPUs (AMD EPYC, Intel Xeon).", "rev-vdW-DF2 single point on a slab in our DFT code, with a search for lower electronic states, 3 runs (73 to 75 atoms): 36 to 784 s each on 16 vCPUs (AMD EPYC, Intel Xeon).", "a search for a fragment's poses with the learned potential PET-MAD (68 atoms): 116 s on 16 vCPUs (AMD EPYC).", "a search for a fragment's poses among spectators with the learned potential PET-MAD (75 atoms): 200 s on 16 vCPUs (AMD EPYC).", "r²SCAN+rVV10 single point on a slab in our DFT code, with a search for lower electronic states, 2 runs (73 to 75 atoms): 234 to 240 s each on 16 vCPUs (AMD EPYC).", "optB88-vdW single point on a slab in our DFT code, with a search for lower electronic states, 2 runs (73 to 75 atoms): 52 to 87 s each on 16 vCPUs (AMD EPYC).", "RPBE single point on a slab in our DFT code, with a search for lower electronic states, 2 runs (73 to 75 atoms): 52 to 60 s each on 16 vCPUs (AMD EPYC).", "rev-vdW-DF2 force constants of an adsorbate by finite differences in our DFT code (75 atoms): 273 s on 16 vCPUs (Intel Xeon)."]}